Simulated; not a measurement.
{"formula": "CaAl6(SO4)4(OH)12", "space_group": "R-3m", "property": "band gap under pressure", "method": {"name": "r²SCAN+rVV10, from cells of slightly less and more volume with the shape and atoms relaxed, at 0 K", "program": "dft", "known_error": "In our tests of r²SCAN on nine mostly stiff crystals without moments, the gap's dE/d ln V was on average 1.0 eV from the measured one and its dE/dP 7 meV per GPa, though a soft crystal's error per GPa can be many times that."}, "notes": ["Its molecules, chains or layers are only weakly bound to one another, so the modulus, and any slope per GPa, is rough.", "The remaining notes are on the crystal's structure and ground state.", "The gap in r²SCAN+rVV10 is typically 20 to 30% too narrow, by our tests."], "structure": {"cell": {"a": 6.962, "c": 32.873}, "sites": [["Ca", "3a", 0, 0, 0], ["Al", "18h", 0.1653, 0.8347, 0.5842], ["H", "18h", 0.1339, 0.8661, 0.7239], ["H", "18h", 0.1445, 0.8555, 0.2199], ["S", "6c", 0, 0, 0.1519], ["S", "6c", 0, 0, 0.3429], ["O", "6c", 0, 0, 0.1963], ["O", "6c", 0, 0, 0.2986], ["O", "18h", 0.116, 0.884, 0.1368], ["O", "18h", 0.1159, 0.8841, 0.6419], ["O", "18h", 0.1213, 0.8787, 0.9353], ["O", "18h", 0.1298, 0.8702, 0.4267]], "relaxed_in": "r²SCAN+rVV10", "starting_structure": "a calculated one from the Materials Project"}, "values": {"gap_slope_with_pressure_meV_per_GPa": 73.2, "gap_slope_with_log_volume_eV": -4.7, "least_direct_gap_slope_with_log_volume_eV": null, "hydrostatic_bulk_modulus_GPa": 64.2}, "ground_state": {"method": "r²SCAN+rVV10", "program": "dft", "energy_above_hull_meV_per_atom": 0, "band_gap_eV": 6.62, "magnetic_order": "none"}, "notes_on_the_results": {"notes": ["With 2% less and more volume (steps of 0.02 in ln V), and the shape and atoms relaxed, the pressure changes by +1.39 and −1.18 GPa, which is a bulk modulus of 64.2 GPa. Each 1% of volume changes a by 0.16% and c by 0.68%.", "The r²SCAN+rVV10 gap changes by +97 meV when squeezed and by −91 meV when stretched, so dE/d ln V is −4.70 eV and dE/dP is 73.2 meV per GPa.", "The least direct gap is given no slope, since the cell folds the bands of a smaller one."]}, "run_times": {"this_property": ["r²SCAN+rVV10 relaxation in a fixed cell, 5 runs (51 atoms, 108 k-points): from 12 s (1 step) to 40 s (7 steps) on 16 vCPUs (AMD EPYC), summing to 2.4 min.", "r²SCAN+rVV10 single point with band energies, 3 runs (51 atoms, 25 k-points, bands at 26 k-points): 11 to 18 s each on 16 vCPUs (AMD EPYC), summing to 41 s.", "Together these used 49 vCPU-minutes."]}}